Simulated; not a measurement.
{"material": "amorphous Ge₁₄Se₄₈Te₃₈", "nominal_atomic_percent": {"Ge": 14.0, "Se": 48.0, "Te": 38.0}, "how_its_cells_were_made": "A learned potential (a NEP) cooled 6 melts of about 100 atoms (starting temperature 1200 K) at 0.7 K/ps, under 0.3 GPa, and another, PET-MAD, annealed them. VASP, in r²SCAN+rVV10 without spin, then relaxed each glass's atoms and volume at 0 K. The melts were cooled under a load, which was chosen to bring six trial glasses near their measured densities. So fast a quench leaves more disorder than a real glass has, and the composition may really crystallise or unmix.", "cell": "Number 2 of 6. One cell's values scatter about the glass's.", "atoms_in_the_cell": {"Ge": 14, "Se": 48, "Te": 38}, "structure": {"method": "A learned potential's quench, last relaxed in r²SCAN+rVV10 by our DFT code.", "cubic_cell_side_angstrom": 14.894, "positions_angstrom": {"Ge": [[12.05, 9.75, 1.38], [5.09, 2.07, 13.24], [7.42, 5.69, 10.91], [8.52, 3.79, 13.69], [1.06, 13.88, 13.31], [4.44, 6.58, 1.26], [1.11, 1.1, 10.2], [14.21, 11.96, 3.14], [1.11, 6.81, 0.38], [4.96, 3.31, 9.92], [4.82, 13.94, 13.86], [10.58, 1.78, 0.01], [6.38, 5.59, 7.5], [13.39, 14.58, 0.83]], "Se": [[0.96, 14.35, 6.34], [1.04, 3.45, 9.74], [1.25, 7.91, 2.51], [3.92, 0.95, 0.08], [14.85, 5.88, 12.33], [0.83, 14.38, 0.71], [11.57, 2.25, 3.66], [13.06, 7.86, 2.51], [10.93, 7.62, 5.55], [7.27, 3.34, 10.53], [9.53, 14.61, 0.51], [8.14, 6.63, 8.81], [12.87, 2.01, 0.5], [9.67, 1.95, 12.69], [13.77, 8.35, 10.14], [8.55, 0.3, 9.04], [14.5, 6.74, 5.95], [9.11, 5.86, 12.61], [14.25, 14.89, 9.06], [13.7, 3.57, 8.89], [6.26, 12.54, 0.18], [0.51, 4.52, 0.43], [7.38, 11.64, 3.95], [1.71, 11.97, 3.37], [0.63, 1.15, 12.52], [3.05, 12.61, 12.95], [3.61, 8.28, 2.8], [6.7, 7.02, 0.77], [14.12, 10.9, 1.03], [9.48, 3.65, 1.0], [4.41, 5.36, 8.83], [4.07, 4.35, 2.1], [14.61, 7.83, 13.64], [3.58, 3.29, 11.83], [9.87, 13.18, 6.06], [1.52, 6.09, 7.08], [10.39, 10.8, 2.52], [7.43, 1.33, 3.27], [3.21, 14.86, 10.0], [13.09, 14.06, 3.13], [5.5, 6.87, 11.68], [7.07, 3.42, 6.75], [11.04, 10.51, 8.26], [6.2, 0.22, 12.27], [11.2, 9.14, 14.11], [3.22, 6.94, 14.19], [6.27, 3.76, 14.39], [13.17, 10.95, 4.99]], "Te": [[5.72, 3.97, 4.2], [12.18, 3.2, 10.92], [5.67, 6.92, 5.4], [14.17, 12.12, 12.6], [5.45, 12.08, 9.97], [11.56, 5.96, 1.8], [1.27, 4.07, 2.84], [5.53, 9.35, 6.91], [1.9, 12.0, 7.25], [2.17, 14.35, 4.07], [9.06, 11.69, 11.83], [14.77, 2.46, 5.91], [13.39, 4.12, 3.94], [10.9, 1.85, 6.11], [1.12, 9.5, 10.66], [12.21, 6.13, 7.27], [11.81, 9.93, 10.59], [9.2, 10.78, 14.45], [6.84, 9.35, 2.32], [12.25, 5.61, 12.22], [9.76, 4.08, 7.1], [9.49, 14.62, 3.05], [7.51, 12.9, 8.21], [10.81, 14.52, 9.86], [0.25, 9.85, 6.37], [2.24, 3.76, 5.93], [4.55, 1.3, 8.33], [6.73, 8.66, 13.04], [7.19, 10.0, 10.55], [6.49, 0.12, 5.3], [11.99, 13.36, 13.87], [9.63, 6.29, 3.89], [0.28, 12.48, 9.69], [7.92, 10.42, 6.16], [5.05, 12.93, 4.27], [4.67, 10.58, 1.22], [2.42, 8.95, 8.3], [11.75, 12.95, 7.59]]}}, "density": {"method": "The volume that VASP's r²SCAN+rVV10 gave after the learned potential's quench.", "known_error": "It was about 4% under the measured density in 32 chalcogenide glasses and films.", "g_per_cm3": 4.85}, "thermal_conductivity": {"method": "Calculated by the harmonic theory of Allen and Feldman, in r²SCAN+rVV10 without spin, by our plane-wave PAW DFT code. That relaxed the cell's atoms again at its volume, to 0.003 eV/Å, and found its force constants by perturbation theory, at 300 eV and Γ. They were interpolated to 4×4×4 wavevectors. The long-ranged forces of the Born charges are left out in this cell, and the levels there are smeared by 0.05 eV. A mode's diffusivity sums its couplings to the others by the heat flux, and we gave that sum's delta function a Gaussian's standard deviation of 0.32 meV, which is four spacings of the lower half of the modes. The modes have Bose–Einstein statistics, and the structure is frozen at every temperature. Anharmonicity, the long free paths of sound waves, any electrons' heat and a film's interfaces are left out.", "known_error": "It usually reads low, and it failed its check on changes. For about 35 chalcogenide glasses and films at room temperature, it gave a median of about 0.75 of the measured value, and 0.6 to 1.15 for eight in ten. Most bulk selenides read about 0.7, as did Ge₂Sb₂Te₅, the best-measured film, while one laboratory's films and two Te-rich glasses mostly read high. It followed the changes among bulk Ge–Ga–Se glasses, but among like tellurides it did worse than assuming none. Other temperatures are unchecked, and many such glasses soften or crystallise below 600 K.", "at_300_k_w_per_m_k": 0.13, "along_x_y_and_z_at_300_k_w_per_m_k": [0.129, 0.127, 0.133], "by_temperature_w_per_m_k": {"100 K": 0.122, "150 K": 0.127, "200 K": 0.128, "250 K": 0.129, "300 K": 0.13, "400 K": 0.131, "500 K": 0.131, "600 K": 0.131}, "notes_on_the_results": {"cautions": ["Its response to a field was very uneven, or off by over 10% by the program's estimate, so it was run again without the field."]}}, "run_times": ["r²SCAN+rVV10 relaxation, perturbation theory with a field and Allen–Feldman sums in our DFT code (100 atoms): 2,936 s on 16 vCPUs (AMD EPYC).", "r²SCAN+rVV10 relaxation, perturbation theory and Allen–Feldman sums in our DFT code (100 atoms): 2,821 s on 16 vCPUs (AMD EPYC)."]}